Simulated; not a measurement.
{"formula": "YScPdZn", "space_group": "F-43m", "property": "optical response and colour of a metal", "method": {"name": "r²SCAN", "program": "dft", "known_error": "In our tests on 21 metals, its reflectance near 633 nm missed the measured one by 4 percentage points in the median, but by 19 to 28 in copper, TiN and AuAl₂, and in an earlier test by 38 in VN."}, "notes": ["The spectrum is that of independent particles, without local fields or spin–orbit coupling. The free electrons' damping isn't calculated, but taken as 0.1 eV. The transitions between bands are smeared by 0.1 eV, and their lifetimes, which would smooth peaks and dips, are left out.", "A reflectance is a flat surface's at normal incidence, and the colour is that of its mirror reflection in daylight. They and ε are means over polarisations. The film is free-standing and has that mean ε, and the sunlight is AM1.5G. The sphere is far smaller than the wavelength, and a value for a range is a mean over photon energy. The dip is the lowest clear local minimum from 390 to 750 nm, and its place is only rough.", "The lowest plasmon is taken as the first energy at which ε₁ rises through zero with an ε₂ under 2, or under 5 if that zero is sharp. The strongest peak of energy loss can lie far higher. Over 8 eV ε₁ often grazes zero, so the plasmon can be many eV wide, and another zero could have counted. Its energy hasn't been tested against measurement."], "structure": {"cell": {"a": 6.855}, "sites": [["Y", "4a", 0, 0, 0], ["Sc", "4b", 0.5, 0.5, 0.5], ["Pd", "4c", 0.25, 0.25, 0.25], ["Zn", "4d", 0.75, 0.75, 0.75]], "relaxed_in": "r²SCAN", "starting_structure": "a calculated one from the Alexandria database"}, "values": {"unscreened_plasma_energy_of_free_electrons_eV": 4.69, "lowest_plasmon_eV": 12.11, "interband_onset_eV": null, "reflectance_percent": {"450 nm": 24, "550 nm": 42, "633 nm": 55, "650 nm": 56}, "permittivity_at_633_nm": {"ε1": -4.7, "ε2": 7.7}, "dip_in_reflectance": {"wavelength_nm": 420, "reflectance_percent": 21}, "interband_ε2": {"0.5 eV": 99, "0.75 eV": 31, "1 eV": 12, "1.25 eV": 7.4, "1.5 eV": 9.2, "2 eV": 7.1, "3 eV": 4.2, "5 eV": 8.8}, "plasmonic_quality_−ε1/ε2_at_633_nm": 0.62, "colour_CIELAB": {"L*": 72, "a*": 4, "b*": 25, "C*": 25}, "sunlight_absorbed_by_an_opaque_piece_percent": 40, "daylight_through_a_10_nm_film_percent": 53, "absorption_of_a_small_sphere_in_water_um2_per_um3": {"400 to 700 nm": 29, "700 to 1350 nm": 8.3}, "mean_interband_ε2_from_800_to_2500_nm": 24}, "ground_state": {"method": "r²SCAN", "program": "dft", "energy_above_hull_meV_per_atom": 55, "magnetic_order": "none"}, "notes_on_the_results": {"notes": ["The mean ε₁ first rises through zero at 2.53 eV, but with an ε₂ of 5.3 that is too damped to count as a plasmon. The lowest zero that is sharp, or has little loss, is the plasmon at 12.11 eV.", "Up to 8 eV, the mean ε₂ of the transitions between bands has local peaks of 9.8 at 1.6 eV and 14 at 4.1 eV. It is already over 1 at 0.3 eV, the lowest energy that is looked at, so no onset is given. A clear window, in which it stays under 1 just above the plasmon, is looked for only where the plasmon lies under 5 eV.", "Between 0.5 and 5 eV, a small sphere of it in water absorbs with its most prominent peak at 2.40 eV, where its cross-section for each volume is 37 μm² per μm³ and ε is −0.93 + 5.7i. By 5 eV that cross-section has risen further, to 56. The sphere's plasmon needs ε₁ near −3.5 and a small ε₂."]}, "run_times": {"this_property": ["r²SCAN single point with independent-particle optics (4 atoms, 9×9×9 k-mesh, 66 bands, k·p interpolation between the k-points): 27 s on 4 vCPUs (Intel Xeon)."]}}